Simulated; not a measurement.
{"formula": "SrCaAgGa", "space_group": "Amm2", "property": "orbital make-up of the electronic states", "method": {"name": "r²SCAN, with Löwdin's projections of the states", "program": "our DFT code", "known_error": "In our tests on 61 crystals, our DFT code and VASP agreed within 0.05 eV on a centre and 1 point on a share nine times in ten, but another choice of orbitals often changes a share by 10 to 60% of itself, and typically moves a centre by 0.1 eV, or by 0.3 for an early metal's d and 0.7 for a metal's p."}, "notes": ["Our DFT code projects the states on free atoms' orbitals, made orthogonal by Löwdin's method, and our own script averages over energy, so counts and shares are approximate.", "A shell's centre is the mean energy of the middle 80% of its filled states, over all its element's atoms, and its marks are the means around their 10% and 90% points. Its count includes its share of the bonds, so a formally empty shell has one too.", "Energies are from the Fermi level, and states are counted down to −12 eV, or −17 for Ga 4s and Ga 4p. A shell may have gaps between its marks, so its centre is a mean and needn't be a level. Weight in a distant band can pull a mark far out, and the centre too.", "Densities of states are of both spins, and are converged to about 5%, except beside narrow peaks and in dips. Those at the Fermi level are averaged over about 0.1 eV, so beside a steep edge they take in its tail.", "The rest of the states lies in shells that aren't named, such as most elements' outer s, or in no orbital, as between the atoms. Most metals' empty p shells aren't projected on, so their neighbours' counts and shares take in part of that weight.", "The empty d shells of Sr and Ca are projected on for the shares, and not for the counts.", "The d shells of Sr and Ca are wide enough to take in part of the neighbours' states, so their weight at the Fermi level can be too high."], "structure": {"cell": {"a": 4.637, "b": 4.258, "c": 11.794}, "sites": [["Sr", "2a", 0, 0, 0], ["Ca", "2b", 0.5, 0, 0.2864], ["Ag", "2b", 0.5, 0, 0.5933], ["Ga", "2a", 0, 0, 0.7159]], "relaxed_in": "r²SCAN", "starting_structure": "a calculated one from the Alexandria database"}, "values": {"filled_shells": {"Ag 4d": {"electrons_per_atom": 9.9, "centre_eV": -5.15, "lower_mark_eV": -5.4, "upper_mark_eV": -4.8}, "Ga 4s": {"electrons_per_atom": 1.7, "centre_eV": -5.93, "lower_mark_eV": -7.1, "upper_mark_eV": -2.2}, "Ga 4p": {"electrons_per_atom": 3.1, "centre_eV": -1.43, "lower_mark_eV": -3.9, "upper_mark_eV": -0.2}}, "states_at_the_fermi_level_per_eV_per_atom": 0.86, "mean_states_per_eV_per_atom_in_ranges_from_the_fermi_level": {"−1.5 to 0 eV": 0.52, "−0.3 to 0 eV": 0.64, "0 to 0.3 eV": 0.93, "0 to 1.5 eV": 0.73}, "shares_at_the_fermi_level_percent": {"Ga 4p": 37, "Sr 4d": 23, "Ca 3d": 20, "Ag 4d": 2, "Ga 4s": 1, "the rest": 18}, "states_at_the_fermi_level_per_eV_per_atom_of_its_element": {"Sr 4d": 0.79, "Ca 3d": 0.68, "Ag 4d": 0.058, "Ga 4s": 0.021, "Ga 4p": 1.25}}, "ground_state": {"method": "r²SCAN", "program": "our DFT code", "energy_above_hull_meV_per_atom": 71, "magnetic_order": "none"}, "notes_on_the_results": {"notes": ["Within 1.5 eV of the Fermi level the density of states, per eV and atom and averaged over about 0.1 eV, is highest (0.94) at +0.10 eV. Within 1.5 eV of the Fermi level it is lowest (0.40) at −1.35 eV."]}, "run_times": {"this_property": ["Our DFT code, r²SCAN single point with density of states, 2 runs (4 atoms, 648 k-points, 3,584-point k-mesh for the density of states): 21 to 25 s each on 16 vCPUs (AMD EPYC).", "Of these, the runs added for the analysis of the shells (methods run: r²SCAN) used 5.6 vCPU-minutes.", "Of these, the runs added for the analysis of the Fermi level (methods run: r²SCAN) used 6.7 vCPU-minutes.", "A calculation may also rest on runs that weren't added for it."]}}